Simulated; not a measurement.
{"formula": "Mn3Sb(PO4)6", "space_group": "R3", "property": "relaxed structure and formation energy", "method": {"name": "r²SCAN+U (U = 1.7 eV on Mn)", "program": "dft", "known_error": "On oxides and halides with a U in our tests, it missed measured formation enthalpies by 0.03 eV per atom and volumes by 1% on average. Its competing phases and elements may have used any of our builds. Put on one zero, their energies agreed within 0.13 meV per atom in nine of ten, but about one magnetic run in fifty ended in another state."}, "notes": ["The values with spin–orbit coupling rest on a further run, with no atom moved and the spins started along c. All the others leave it out.", "The hull is built from a list of measured and predicted phases of these elements, in the same method. Most of those were relaxed by a learned potential and then loosely by DFT, which in a few left the potential's cell as it was.", "The energies of the metals with a U, and of O₂, F₂ and Cl₂, each have a shift that is fitted to measured formation enthalpies.", "The states at the Fermi level are averaged over about 0.1 eV.", "A label such as Mn1 counts that element's sites, in the structure's order.", "The formation energy is relative to Mn's fitted energy, rhombohedral Sb, black P (measured enthalpies usually start from red P or else from white P, which lies higher) and O₂'s fitted energy.", "r²SCAN+U can choose the wrong magnetic order, or give one to a crystal that really has none."], "caution": "Some of these results are doubtful; see the notes after them.", "structure": {"cell": {"a": 8.128, "c": 21.679}, "sites": [["Mn", "3a", 0, 0, 0], ["Mn", "3a", 0, 0, 0.2101], ["Mn", "3a", 0, 0, 0.5077], ["Sb", "3a", 0, 0, 0.7183], ["P", "9b", 0.0012, 0.712, 0.6065], ["P", "9b", 0.0065, 0.2852, 0.1103], ["O", "9b", 0.0855, 0.866, 0.2591], ["O", "9b", -0.0331, 0.1716, 0.7727], ["O", "9b", 0.008, 0.1959, 0.0484], ["O", "9b", 0.087, 0.8696, 0.5575], ["O", "9b", 0.1395, 0.679, 0.3359], ["O", "9b", 0.2008, 0.4518, 0.8275], ["O", "9b", 0.1371, 0.6345, 0.6135], ["O", "9b", 0.2069, 0.4452, 0.1243]], "relaxed_in": "r²SCAN+U (U = 1.7 eV on Mn)", "before_relaxation": {"source": "a calculated one from the Materials Project", "space_group": "R3", "cell": {"a": 8.476, "c": 21.689}, "sites": [["Mn", "3a", 0, 0, 0], ["Mn", "3a", 0, 0, 0.2107], ["Mn", "3a", 0, 0, 0.4991], ["Sb", "3a", 0, 0, 0.7127], ["P", "9b", 0.0001, 0.7106, 0.6036], ["P", "9b", 0.0055, 0.2848, 0.1062], ["O", "9b", 0.0269, 0.8378, 0.2655], ["O", "9b", 0.0307, 0.1956, 0.7687], ["O", "9b", 0.0341, 0.2032, 0.0468], ["O", "9b", 0.0344, 0.8312, 0.5469], ["O", "9b", 0.1591, 0.7036, 0.33], ["O", "9b", 0.1651, 0.4663, 0.8309], ["O", "9b", 0.1721, 0.6946, 0.6102], ["O", "9b", 0.1738, 0.4748, 0.1111]]}}, "values": {"formation_energy_eV_per_atom": -2.115, "energy_above_hull_meV_per_atom": 42, "band_gap_eV": 0.0, "states_at_fermi_level_per_eV_per_atom": 0.34, "unenhanced_sommerfeld_coefficient_mJ_per_K2_per_mol_of_atoms": 0.79, "density_g_per_cm3": 3.44, "volume_Å3_per_atom": 12.16, "magnetic_order": "ferrimagnetic", "kind_of_order_is_decided_in_this_method": false, "net_moment_μB_per_formula_unit": 2.0, "formation_energy_with_spin_orbit_eV_per_atom": -2.114, "band_gap_with_spin_orbit_eV": 0.0, "states_at_fermi_level_with_spin_orbit_per_eV_per_atom": 0.34, "dimensions_of_bonding": 3, "is_polar": true, "nearest_neighbours_Å": {"P–O": 1.52, "Mn–O": 1.86, "Sb–O": 1.94}, "neighbours": {"Mn1, Mn2 and Mn3": "6 O at 1.86 to 1.90 Å [MnO₆ octahedron, angles 85 to 97°]", "Sb": "6 O (3 at 1.94 and 3 at 1.95 Å) [SbO₆ octahedron, angles 84 to 97°]", "P1 and P2": "4 O at 1.52 to 1.54 Å", "O1, O3, O4, O6, O7 and O8": "1 P at 1.52 to 1.54 Å and 1 Mn at 1.86 to 1.90 Å (P–O–Mn 136 to 152°)", "O2 and O5": "1 P at 1.54 Å and 1 Sb at 1.94 to 1.95 Å (P–O–Sb 136 to 150°)"}, "lowest_mixture_of_other_formulas": [{"formula": "MnP2O7", "space_group": "P-1", "share_of_atoms": 0.588, "formation_energy_eV_per_atom": -2.249, "structure_is_from": "the Materials Project"}, {"formula": "SbO(PO4)", "space_group": "C2/c", "share_of_atoms": 0.206, "formation_energy_eV_per_atom": -2.045, "structure_is_from": "the Materials Project"}, {"formula": "MnPO4", "space_group": "P2_1/c", "share_of_atoms": 0.176, "formation_energy_eV_per_atom": -2.34, "structure_is_by_analogy": true}, {"formula": "O2", "share_of_atoms": 0.029}], "energy_above_that_mixture_meV_per_atom": 42}, "notes_on_the_results": {"notes": ["DFT reaches this structure both by itself and after a learned potential has taken the relaxation's first steps. No distortion of lower symmetry was looked for, except any that an order of spins or orbitals brings, so the crystal may be unstable against one.", "The crystal's relaxation moved far from the starting structure.", "Through its 6 O, each Mn shares corners with 6 P. Through its 6 O, Sb shares corners with 6 P. Through its 4 O, each P shares corners with 3 Mn and 1 Sb.", "No other structure of this formula was found to lie lower.", "The magnetic order is undecided, since the lowest states are too close to rank with confidence.", "The starting structure's symmetry leaves electrons in a partly filled degenerate level, so strains that split it were tried too, and led to this state.", "Occupations of the d shells' natural orbitals, out of 1 for each spin, with U = 1.7 eV on Mn: Mn1, majority 0.99 × 3, 0.43 × 2 and minority 0.30 × 2, 0.14 × 3; Mn2, majority 0.99 × 3, 0.45 × 2 and minority 0.31 × 2, 0.14, 0.12 × 2; Mn3, majority 0.99 × 3, 0.47 × 2 and minority 0.30 × 2, 0.13, 0.11 × 2.", "The electrons with a U may settle in several states, and this is the lowest that a search found in this cell.", "Any gap is under 0.05 eV. Its Fermi level lies less than 0.1 eV below a gap of about 2.1 eV, with 1 hole between them for every 34 atoms. A functional without exact exchange, or a high symmetry, can spread out a carrier that the real crystal traps.", "The crystal comes out as a metal with its U, which suits insulators: a U favours moments, and an order of charges or orbitals that would open a gap can be missed."]}, "run_times": {"relaxation_and_ground_state": ["The learned potential PET-OMat, first guess at the structure, which DFT may not use (34 atoms): 15 s on 4 vCPUs (AMD EPYC).", "r²SCAN+U single point, 45 runs (spin-polarised): from 10 s (34 atoms, 3×3×3 k-mesh, light settings) to 3.5 min (68 atoms, 32 k-points, light settings) on 16 vCPUs, summing to 25 min.", "r²SCAN+U search for the lowest filling of the orbitals, 3 runs (34 atoms, spin-polarised, light settings): from 59 s (8 k-points) to 2.7 min (9 k-points) on 4 vCPUs (AMD EPYC), summing to 5.5 min.", "r²SCAN+U relaxation, 6 runs (34 atoms, spin-polarised): from 46 s (50 k-points, 9 steps) to 3.6 min (120 k-points, 8 steps) on 16 vCPUs, summing to 15 min.", "r²SCAN+U single point (34 atoms, 4×4×4 k-mesh, light settings): 23 s on 16 vCPUs (AMD EPYC).", "r²SCAN+U single point with band energies, 2 runs (34 atoms, 6×6×6 k-mesh, spin-polarised): 2.3 min (bands at 62 k-points) and 4.1 min (bands at 260 k-points) on 16 vCPUs (AMD EPYC).", "r²SCAN+U single point with density of states (34 atoms, 48 k-points, 384-point k-mesh for the density of states, spin-polarised): 2.1 min on 16 vCPUs (AMD EPYC).", "r²SCAN+U+SOC single point with density of states (34 atoms, 48 k-points, 384-point k-mesh for the density of states): 7.1 min on 16 vCPUs (AMD EPYC).", "Together these used 15 vCPU-hours."]}}